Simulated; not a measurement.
{"formula": "Tl4VSe4", "space_group": "I-42m", "property": "relaxed structure and formation energy", "method": {"name": "r²SCAN+rVV10", "program": "our DFT code"}, "notes": ["A learned potential took the relaxation's first steps, and DFT finished it. No distortion of lower symmetry was looked for, except any that an order of spins or orbitals brings, so the crystal may be unstable against one.", "The values with spin–orbit coupling rest on a further run, with no atom moved and the spins started along c. All the others leave it out. In our tests on six compounds, our DFT code and VASP differed by 0.01 eV per atom on average in the coupling's effect on the formation energy.", "The hull is built from a list of measured and predicted phases of these elements, in the same method. Most of those were relaxed by a learned potential and then loosely by DFT, which in a few left the potential's cell as it was.", "In our tests the cohesive energies of 22 transition metals missed by 0.4 eV per atom on average, and a compound carries its elements' errors in proportion.", "Without spin–orbit coupling, which lowers free atoms of Tl, Pb, Bi and Po, the cohesive energy is too high.", "The states at the Fermi level are averaged over about 0.1 eV.", "A label such as Tl1 counts that element's sites, in the structure's order.", "The formation energy is relative to hcp Tl, bcc V and trigonal Se.", "Our list of phases has no other structure of this formula, so none was compared.", "r²SCAN+rVV10 can give a metal moments that are too large, or that the real one lacks, and can choose the wrong order."], "caution": "Some of these results are doubtful; see the notes after them.", "structure": {"cell": {"a": 7.594, "c": 10.589}, "sites": [["Tl", "4c", 0, 0.5, 0], ["Tl", "4e", 0, 0, 0.3395], ["V", "2a", 0, 0, 0], ["Se", "8i", 0.1793, 0.1793, 0.1282]], "relaxed_in": "r²SCAN+rVV10", "before_relaxation": {"source": "a calculated one from the Alexandria database", "space_group": "I-42m", "cell": {"a": 7.752, "c": 11.025}, "sites": [["Tl", "4c", 0, 0.5, 0], ["Tl", "4e", 0, 0, 0.3309], ["V", "2a", 0, 0, 0], ["Se", "8i", 0.1764, 0.1764, 0.123]]}}, "values": {"formation_energy_eV_per_atom": -0.495, "energy_above_hull_meV_per_atom": 105, "cohesive_energy_eV_per_atom": 3.29, "band_gap_eV": 0.0, "states_at_fermi_level_per_eV_per_atom": 0.25, "unenhanced_sommerfeld_coefficient_mJ_per_K2_per_mol_of_atoms": 0.59, "density_g_per_cm3": 6.44, "volume_Å3_per_atom": 33.92, "magnetic_order": "ferromagnetic", "kind_of_order_is_decided_in_this_method": true, "net_moment_μB_per_formula_unit": 1.0, "formation_energy_with_spin_orbit_eV_per_atom": -0.442, "band_gap_with_spin_orbit_eV": 0.0, "states_at_fermi_level_with_spin_orbit_per_eV_per_atom": 0.25, "dimensions_of_bonding": 3, "is_polar": false, "nearest_neighbours_Å": {"V–Se": 2.36, "Tl–Se": 2.95}, "neighbours": {"Tl1": "4 Se at 3.10 Å [TlSe₄, with angles of 77 and 128°]", "Tl2": "4 Se (2 at 2.95 and 2 at 3.46 Å, the nearest two 81° apart) and 1 Tl at 3.40 Å [TlSe₄, with angles of 81, 94 and 169°]", "V": "4 Se at 2.36 Å [VSe₄ tetrahedron]", "Se": "1 V at 2.36 Å and 4 Tl (1 at 2.95, 2 at 3.10 and 1 at 3.46 Å)"}, "shortest_distances_of_other_pairs_Å": {"Tl–V": 3.6}, "lowest_mixture_of_other_formulas": [{"formula": "Tl3VSe4", "space_group": "I-43m", "share_of_atoms": 0.508, "formation_energy_eV_per_atom": -0.632, "structure_is_from": "the Materials Project"}, {"formula": "Tl2Se", "space_group": "P3", "share_of_atoms": 0.381, "formation_energy_eV_per_atom": -0.424, "structure_is_by_analogy": true}, {"formula": "V3Se4", "space_group": "C2/m", "share_of_atoms": 0.111, "formation_energy_eV_per_atom": -1.055, "structure_is_from": "the Materials Project"}], "energy_above_that_mixture_meV_per_atom": 105}, "notes_on_the_results": {"notes": ["Through its 4 Se, Tl1 shares edges with 2 V, and corners with 12 Tl (Tl–Se–Tl 78 to 120°). Through its 4 Se, Tl2 shares an edge with 1 V, and corners with 12 Tl (Tl–Se–Tl 78 to 125°) and 2 V. Through its 4 Se, V shares edges with 6 Tl, and corners with 4 Tl.", "The crystal's strongest bonds, judged by their lengths, formed layers before its relaxation, and now form a three-dimensional network. A bond that joins them, Tl–Tl, has shortened from 3.73 to 3.40 Å.", "The V ions lie on a symmetry axis and, by a rough count from the net moment, may have their d level partly filled, and no run started from a Jahn–Teller distortion that alternates from ion to ion. So r²SCAN+rVV10 could have missed a gap that needs such a distortion, or an order of the orbitals or charges.", "It has no gap, as the valence and conduction bands overlap, by at least 0.53 eV.", "With spin–orbit coupling it has no gap, as the valence and conduction bands, of both spins together, overlap by at least 0.54 eV. Without it there is none, as they overlap by at least 0.53 eV. The two overlaps come from different k-points, so a change in them needn't all be the coupling's."], "on_the_method": {"known_error": "On compounds with a large volume per atom in our tests, it missed measured formation enthalpies by 0.06 eV per atom and volumes by 1.7% on average. Its competing phases and elements may have used any of our builds. Put on one zero, their energies agreed within 0.13 meV per atom in nine of ten, but about one magnetic run in fifty ended in another state."}}, "run_times": {"relaxation_and_ground_state": ["The learned potential PET-OMat, first guess at the structure, which DFT may not use (9 atoms): 8 s on 4 vCPUs (Intel Xeon).", "Our DFT code, r²SCAN+rVV10 single point, 4 runs (9 atoms): from 14 s (5×5×5 k-mesh, light settings) to 43 s (128 k-points, spin-polarised, light settings) on 4 vCPUs (Intel Xeon), summing to 1.8 min.", "Our DFT code, r²SCAN+rVV10 single point, 4 runs (spin-polarised, light settings): from 6 s (18 atoms, 64 k-points) to 96 s (36 atoms, 64 k-points) on 16 vCPUs, summing to 2.4 min.", "Our DFT code, r²SCAN+rVV10 relaxation, 4 runs (spin-polarised): from 22 s (9 atoms, 300 k-points, 2 steps) to 67 s (18 atoms, 150 k-points, 2 steps) on 16 vCPUs (Intel Xeon), summing to 2.5 min.", "Our DFT code, r²SCAN+rVV10 single point with band energies, 4 runs (9 atoms, 300 k-points, spin-polarised): from 19 s (bands at 10 k-points) to 2.9 min (bands at 250 k-points) on 16 vCPUs (Intel Xeon), summing to 4.6 min.", "Our DFT code, r²SCAN+rVV10 single point with density of states (9 atoms, 75 k-points, 600-point k-mesh for the density of states, spin-polarised): 18 s on 16 vCPUs (Intel Xeon).", "Our DFT code, r²SCAN+rVV10+SOC single point with density of states (9 atoms, 75 k-points, 600-point k-mesh for the density of states): 81 s on 16 vCPUs (Intel Xeon).", "Our DFT code, r²SCAN+rVV10+SOC single point with band energies (9 atoms, 75 k-points, bands at 15 k-points): 31 s on 16 vCPUs (Intel Xeon).", "Together these used 3.2 vCPU-hours."]}}